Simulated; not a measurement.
{"formula": "InRhF6", "space_group": "R-3", "property": "relaxed structure and formation energy", "method": {"name": "r²SCAN", "program": "dft", "known_error": "On oxides and halides in our tests, it missed measured formation enthalpies by 0.07 eV per atom and volumes by 1% on average. Its competing phases and elements may have used one too. Put on one zero, their energies agreed within 0.13 meV per atom in nine of ten, but about one magnetic run in fifty ended in another state."}, "notes": ["A learned potential took the relaxation's first steps, and DFT finished it. No distortion of lower symmetry was looked for, except any that an order of spins or orbitals brings, so the crystal may be unstable against one.", "The hull is built from a list of measured and predicted phases of these elements, in the same method. Most of those were relaxed by a learned potential and then loosely by DFT, which in a few left the potential's cell as it was.", "In our tests the cohesive energies of 22 transition metals missed by 0.4 eV per atom on average, and a compound carries its elements' errors in proportion.", "The formation energy is relative to tetragonal In, fcc Rh and F₂ molecules.", "Our list of phases has no other structure of this formula, so none was compared.", "In our tests on compounds of Rh, Ir, Pd, Pt or Au with oxygen or a halogen, the gap in r²SCAN was typically 30 to 50% narrower than HSE06's, which may itself be too wide."], "values": {"formation_energy_eV_per_atom": -2.289, "energy_above_hull_meV_per_atom": 19, "cohesive_energy_eV_per_atom": 3.93, "band_gap_eV": 2.2, "gap_is_direct": true, "least_direct_gap_eV": 2.2, "density_g_per_cm3": 5.27, "volume_Å3_per_atom": 13.07, "magnetic_order": "none", "dimensions_of_bonding": 3, "is_polar": false, "nearest_neighbours_Å": {"Rh–F": 1.98, "In–F": 2.08}, "neighbours": {"In": "6 F at 2.08 Å [InF₆ octahedron]", "Rh": "6 F at 1.98 Å [RhF₆ octahedron]", "F": "1 Rh at 1.98 Å and 1 In at 2.08 Å (Rh–F–In 135°)"}, "shortest_distances_of_other_pairs_Å": {"In–Rh": 3.75}, "lowest_mixture_of_other_formulas": [{"formula": "InF3", "space_group": "R-3c", "share_of_atoms": 0.5, "formation_energy_eV_per_atom": -2.804, "structure_is_from": "the Materials Project"}, {"formula": "RhF3", "space_group": "R-3c", "share_of_atoms": 0.5, "formation_energy_eV_per_atom": -1.811, "structure_is_from": "the Materials Project"}], "energy_above_that_mixture_meV_per_atom": 19}, "structure": {"cell": {"a": 5.056, "c": 14.168}, "sites": [["In", "3a", 0, 0, 0], ["Rh", "3b", 0, 0, 0.5], ["F", "18f", 0.0122, 0.3526, 0.2483]], "relaxed_in": "r²SCAN", "before_relaxation": {"source": "a calculated one, made by putting other elements into a structure from the Materials Project or the Crystallography Open Database and relaxing it with the learned potential PET-OMat", "space_group": "R-3", "cell": {"a": 5.187, "c": 14.305}, "sites": [["In", "3a", 0, 0, 0], ["Rh", "3b", 0, 0, 0.5], ["F", "18f", 0.0134, 0.3614, 0.2481]]}}, "notes_on_the_results": {"notes": ["Through its 6 F, In shares corners with 6 Rh. Through its 6 F, Rh shares corners with 6 In.", "No moments survive from a start with parallel spins.", "The band gap is direct, at the zone-boundary point k = (0, 0.5, 1). Here k is in the reciprocal axes of the conventional cell."]}, "run_times": {"relaxation_and_ground_state": ["r²SCAN single point, 2 runs (8 atoms): 9 s (98 k-points, spin-polarised) and 9 s (432 k-points) on 4 vCPUs (AMD EPYC).", "r²SCAN relaxation (8 atoms, 98 k-points, 6 steps): 12 s on 4 vCPUs (Intel Xeon).", "r²SCAN single point with band energies, 2 runs (8 atoms, 98 k-points): 7 s (bands at 7 k-points) and 9 s (bands at 90 k-points) on 4 vCPUs (AMD EPYC).", "Together these used 3.1 vCPU-minutes."]}}